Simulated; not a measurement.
{"formula": "Cu2FeAsO6", "space_group": "P1", "property": "band gap and magnetic moments under pressure", "method": {"name": "r²SCAN+U (U = 2.5 eV on Fe), from cells of slightly less and more volume with the shape and atoms relaxed, at 0 K", "program": "dft", "known_error": "In our tests of r²SCAN on nine mostly stiff crystals without moments, the gap's dE/d ln V was on average 1.0 eV from the measured one and its dE/dP 7 meV per GPa, though a soft crystal's error per GPa can be many times that, and those tests say nothing of a magnet's slopes."}, "notes": ["The remaining notes are on the crystal's structure and ground state.", "r²SCAN binds monovalent Cu in oxides too weakly against divalent Cu and the metal, by about 0.1 eV for each Cu atom in our test against measurement. So it makes Cu₂O unstable against CuO and Cu, though the real one is stable.", "r²SCAN+U can choose the wrong magnetic order, or give one to a crystal that really has none."], "caution": "The crystal's structure or ground state is in some doubt; see the notes after the results.", "values": {"gap_slope_with_pressure_meV_per_GPa": -7.8, "gap_slope_with_log_volume_eV": 1.34, "least_direct_gap_slope_with_log_volume_eV": 1.05, "log_moment_slope_with_log_volume": 0.05, "hydrostatic_bulk_modulus_GPa": 171}, "structure": {"cell": {"a": 4.975, "b": 5.032, "c": 5.251, "alpha": 65.07, "beta": 62.46, "gamma": 60.73}, "sites": [["Cu", "1a", 0, 0, 0], ["Cu", "1a", 0.4921, 0.4928, 0.5268], ["Fe", "1a", 0.2091, 0.2179, 0.3807], ["As", "1a", 0.6939, 0.7022, 0.91], ["O", "1a", 0.0596, 0.7973, 0.7101], ["O", "1a", 0.3337, 0.5888, 0.1964], ["O", "1a", 0.423, 0.0446, 0.7225], ["O", "1a", 0.5984, 0.9301, 0.1666], ["O", "1a", 0.7968, 0.4544, 0.6879], ["O", "1a", 0.906, 0.3305, 0.1799]], "relaxed_in": "r²SCAN+U (U = 2.5 eV on Fe)", "starting_structure": "a calculated one from the Alexandria database"}, "ground_state": {"method": "r²SCAN+U", "program": "dft", "energy_above_hull_meV_per_atom": 99, "band_gap_eV": 0.64, "magnetic_order": "antiferromagnetic"}, "notes_on_the_results": {"notes": ["With 2% less and more volume (steps of 0.02 in ln V), and the shape and atoms relaxed, in the same magnetic order, the pressure changes by +3.74 and −3.11 GPa, which is a bulk modulus of 171 GPa. Each 1% of volume changes a by 0.26%, b by 0.38% and c by 0.27%, and the angles too.", "The r²SCAN+U gap changes by −26 meV when squeezed and by +28 meV when stretched, so dE/d ln V is 1.34 eV and dE/dP is −7.8 meV per GPa.", "The least direct gap changes by −17 meV when squeezed and by +25 meV when stretched, so its dE/d ln V is 1.05 eV and its dE/dP is −6.2 meV per GPa.", "The integral of the spin density's size, which is 0.66 μB per atom, changes by −0.11% when squeezed and by +0.10% when stretched, so d ln m/d ln V is 0.05.", "The remaining notes are on the crystal's structure and ground state.", "The crystal's relaxation began in space group R3 with 10 atoms in the primitive cell, and didn't keep that symmetry.", "Against the structure on which the magnetic orders were first compared, the lowest one's relaxation strains the crystal by up to 3.8% and shifts atoms by up to 0.11 Å.", "The crystal has moments on Cu, which has no U, and in our tests on such compounds the gap in r²SCAN+U was typically a third of HSE06's."]}, "run_times": {"this_property": ["r²SCAN+U relaxation in a fixed cell, 11 runs (20 atoms, 200 k-points, spin-polarised): from 76 s (2 steps) to 2.1 min (6 steps) on 16 vCPUs (AMD EPYC), summing to 19 min.", "r²SCAN+U single point with band energies, 3 runs (20 atoms, 200 k-points, spin-polarised): from 42 s (bands at 76 k-points) to 48 s (bands at 98 k-points) on 16 vCPUs (AMD EPYC), summing to 2.3 min.", "Together these used 5.6 vCPU-hours."]}}